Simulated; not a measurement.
{"fragment": "CH3C(CH2)OH", "formula": "C3H6O", "face": "Ni(111)", "about": "Part of a network of reactions for the thermal atomic layer deposition of Ni on itself. The slab was cut from the crystal at rev-vdW-DF2's lattice (a = 3.497 Å), and is 6.1 Å thick, with its lowest 50% of atoms held. It's a magnet in rev-vdW-DF2, with up to 0.7 μB on an atom, and the learned potentials that proposed its structures take no spin. In rev-vdW-DF2's tests of this slab with Cl, CO and an adatom, a finer k-mesh than the energies' moved an energy of adsorption by up to 0.01 eV (0.8%), a wider cell (where the site was the same) by 0.007 eV (0.4%), and more held layers by 0.01 eV (0.6%), where the percentages are of those energies' mean size. r²SCAN+rVV10 makes the clean slab a stronger magnet than rev-vdW-DF2 does (0.81 μB an atom against 0.65), and can stand apart on it: counted from CH₄ and H₂, it puts a C atom 0.48 eV higher, against at most 0.13 on the pure metals without spin.", "method": "Plane-wave PAW DFT. rev-vdW-DF2 made the structures and vibrations, from starts that learned potentials proposed, and r²SCAN+rVV10, optB88-vdW and RPBE are single points on those structures. optB88-vdW is close kin to rev-vdW-DF2, so their agreement shows little, and RPBE has no dispersion, so it binds large fragments too weakly. A star marks what is adsorbed. Each fragment is alone in its cell on a clean face, where a film that grows is crowded and rough. Energies are electronic, with no zero-point energy unless they say so. The slab is Ni64, with its lowest 32 atoms held, in a cell of 0.85 nm² by 22.5 Å, with a dipole correction. Its k-mesh is 2×2 shifted for structures and 3×3 shifted for energies, which are extrapolated from a Gaussian smearing of 0.2 eV. Each energy had a search for lower electronic states. rev-vdW-DF2's also tested for a magnet, and the other methods have spin only where it found one. Free molecules and solids were relaxed in rev-vdW-DF2 too, in cells and meshes of their own, and each method has one cutoff for them and the slab. Atoms count as bonded within 1.22 times the sum of their covalent radii plus 0.1 Å, and hollows of different stacking aren't told apart. Wavenumbers are with the slab held still, so by the reduced mass the stretch of a bond to one of its atoms is too low, by up to about half where that atom is much the lighter.", "search": "The learned potential PET-MAD relaxed 112 starts, which were made by docking it at random sites. It then tried 64 changes to the lowest. Another learned potential relaxed 144 more starts. DFT relaxed 5 of the proposed structures.", "known_errors": ["Against 9 binding energies of H, O and small molecules on Ru, Rh and Ir, derived from measurements, the mean absolute error was 0.33 eV (29% of the mean size) in rev-vdW-DF2, 0.49 (43%) in r²SCAN+rVV10, 0.33 (29%) in optB88-vdW and 0.29 (25%) in RPBE. In rev-vdW-DF2, all of them were too strong. RPBE's error is mostly that of NH₃ and two alkanes, which it binds too weakly or not at all. In rev-vdW-DF2, 7 differences between them of over 0.2 eV (0.61 on average) were 25% off, and 100% had the right sign. So rev-vdW-DF2 missed our pass mark (0.2 eV and 25%, with differences under 50% off and 85% right in sign). Trends between faces are barely tested. No measured case had a halogen, a precursor or a large ligand, or was on Mo or a compound.", "A random 75 early fragments were searched again, about three times as hard and from another seed. In rev-vdW-DF2 that found a state over 0.1 eV lower (3% of a mean formation energy) in 6 of them, by at most 0.8 eV. The larger ones among them had had about 50 to 65 starts on PET-MAD, where later ones have 112."], "adsorption_energy_eV": {"reaction": "CH3C(CH2)OH(g) → CH3C(CH2)OH*", "rev-vdW-DF2": -1.12, "r²SCAN+rVV10": -1.28, "optB88-vdW": -1.05, "RPBE": 0.07, "range": "1.35 eV, 153% of their mean size (0.23 eV without RPBE)", "signs": "differ, but only by RPBE's"}, "formation_energy_eV": {"reaction": "3 CH4(g) + H2O(g) → CH3C(CH2)OH* + 4 H2(g)", "rev-vdW-DF2": 2.23, "r²SCAN+rVV10": 2.44, "optB88-vdW": 2.26, "RPBE": 3.79, "range": "1.56 eV, 58% of their mean size (0.21 eV without RPBE)", "signs": "agree"}, "desorption": {"about": "Whole, by detailed balance with an ideal gas, assuming that every collision sticks with no barrier, on 15 sites a nm². It may react sooner. The adsorbate's atoms vibrate harmonically on a rigid slab, with imaginary modes and those under 50 cm⁻¹ raised to that, which understates the entropy of what is loosely bound.", "°C": [200, 300, 400], "rev-vdW-DF2_zero_point_change_on_adsorbing_eV": -0.04, "free_energy_of_adsorption_at_10_Pa_eV": {"rev-vdW-DF2": [0.15, 0.42, 0.69], "r²SCAN+rVV10": [-0.01, 0.25, 0.52], "optB88-vdW": [0.21, 0.48, 0.75]}, "log10_rate_constant_per_s": {"rev-vdW-DF2": [5.6, 7.7, 9.1], "r²SCAN+rVV10": [3.9, 6.2, 7.8], "optB88-vdW": [6.3, 8.2, 9.6], "range": [2.4, 2.0, 1.8]}, "unbound_at_this_structure_or_too_weakly_bound_for_a_rate_in": ["RPBE"]}, "in_rev-vdW-DF2": {"bonded": "C to 3 Ni; C to 1 Ni", "bonds_to_the_slab_Å": {"C1–Ni(s)": [2.09, 2.16, 2.18], "C4–Ni(s)": [2.04]}, "own_bonds_Å": {"C1–C4": 1.46, "C4–C5": 1.5, "C4–O9": 1.37}, "bader_charge_e": -0.13, "bader_charges_e": {"C1": -0.29, "C4": 0.49, "C5": 0.03, "O9": -1.06}, "work_function_eV": {"clean": 5.33, "with_it": 4.63}, "d_band_centre_of_the_bonded_atoms_when_clean_eV": -1.46, "moment_of_the_cell_μB": {"clean": 41.45, "with_it": 40.47}, "largest_move_of_a_slab_atom_Å": 0.19, "wavenumbers_cm-1": "63 89 125 183 205 232 302 419 443 473 500 650 784 955 977 999 1021 1114 1235 1278 1338 1366 1400 1427 2665 2728 2912 2983 3016 3353", "poses_and_their_eV_above_it_on_the_structures_mesh": [["C to 3 Ni; C to 1 Ni", 0.0], ["C to 3 Ni; C to 1 Ni", 0.04], ["C to 3 Ni; C to 1 Ni; O to 1 Ni", 0.18]], "structure_Å": "C1 0.00 0.00 1.67; H2 -0.96 0.52 1.94; H3 -0.07 -1.08 1.97; C4 1.16 0.68 2.22; C5 1.04 1.99 2.95; H6 0.21 2.59 2.54; H7 0.84 1.78 4.01; H8 1.97 2.56 2.88; O9 2.20 -0.05 2.75; H10 2.29 -0.90 2.26; Ni(s) 0.01 -1.43 0.05; Ni(s) -1.25 0.74 0.04; Ni(s) 1.26 0.75 0.18"}, "run_times": ["a search for a fragment's poses with the learned potential PET-MAD (74 atoms): 510 s on 16 vCPUs (Intel Xeon).", "relaxations with a learned potential, and not DFT (74 atoms): 13 s on one shared H100.", "rev-vdW-DF2 relaxation of a slab, 6 runs (64 to 74 atoms): 78 to 510 s each on 16 vCPUs (AMD EPYC, Intel Xeon).", "rev-vdW-DF2 single point on a slab, with a search for lower electronic states, 3 runs (64 to 74 atoms): 145 to 334 s each on 16 vCPUs (AMD EPYC, Intel Xeon).", "r²SCAN+rVV10 single point on a slab, with a search for lower electronic states, 2 runs (64 to 74 atoms): 374 to 550 s each on 16 vCPUs (AMD EPYC, Intel Xeon).", "optB88-vdW single point on a slab, with a search for lower electronic states, 2 runs (64 to 74 atoms): 158 to 303 s each on 16 vCPUs (AMD EPYC, Intel Xeon).", "RPBE single point on a slab, with a search for lower electronic states, 2 runs (64 to 74 atoms): 132 to 316 s each on 16 vCPUs (AMD EPYC, Intel Xeon).", "rev-vdW-DF2 force constants of an adsorbate by finite differences in the DFT code, 2 runs (74 atoms): 858 to 1,054 s each on 16 vCPUs (AMD EPYC)."]}